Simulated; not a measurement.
{"formula": "YFe5", "space_group": "P6/mmm", "property": "phonon spectrum", "method": {"name": "harmonic phonons by finite displacements in r²SCAN", "program": "The DFT code for the forces and phonopy 4.13 for the interpolation, with our own scripts for the force constants and sums", "known_error": "In our tests on crystals that r²SCAN makes magnetic metals, the highest optical frequency at Γ, without any longitudinal shift, was typically 4% from the measured one and at worst 19% (12 crystals), but it gave a stable ferromagnet (hcp Co) a large imaginary mode in two programs."}, "notes": ["The force constants are from frozen waves at 12 distinct wavevectors, on a superlattice that is at least 15 Å across.", "The electrons are smeared by 0.15 eV, which weakens any anomaly that comes from the Fermi surface.", "The sums over the modes are given whether or not the crystal survives to each temperature, and leave out anharmonicity, thermal expansion, the electrons' part and the spins' part.", "The k-points can move a metal's low modes far: in our tests a denser mesh raised one by half in one metal, and made a large imaginary one real in another.", "An instability that the Fermi surface causes between the calculated wavevectors could be missed, as could a weak one to a uniform strain.", "The Debye temperature is that of a Debye spectrum with the same mean frequency, and can lie far from the usual one, which rests on the sound waves.", "The dispersion's lines are in the reciprocal axes of the conventional cell, and run from Γ up to the wave that doubles the primitive cell. A point with * is interpolated, which is least sure for the lowest branches, and can make a real mode imaginary.", "The remaining notes are on the crystal's structure and ground state.", "r²SCAN puts the magnetic metals Cr, Fe and Co too low in energy beside many of their compounds, so one that has been made can seem unstable, most of all where that element is among its competing phases.", "r²SCAN can give a metal moments that are too large, or that the real one lacks, and can choose the wrong order."], "values": {"has_imaginary_modes": false, "highest_frequency_cm-1": 335, "optical_frequencies_at_gamma_cm-1": [81, 81, 121, 146, 157, 157, 178, 178, 225, 225, 240, 240, 247, 281, 309], "frequencies_at_zone_boundary_cm-1": {"M": [82, 94, 105, 113, 119, 127, 141, 144, 152, 160, 165, 178, 225, 238, 242, 266, 270, 280], "A": [92, 92, 109, 109, 114, 138, 138, 145, 199, 199, 212, 221, 231, 231, 236, 238, 238, 335], "L": [98, 112, 118, 130, 139, 146, 150, 158, 169, 181, 187, 206, 222, 233, 235, 237, 289, 313]}, "dispersion_cm-1": {"(ζ, 0, 0)": {"ζ = 0": [0, 0, 0, 81, 81, 121, 146, 157, 157, 178, 178, 225, 225, 240, 240, 247, 281, 309], "ζ = 1/8*": [27, 30, 48, 89, 99, 120, 144, 152, 154, 178, 179, 215, 225, 240, 240, 252, 282, 305], "ζ = 1/4": [53, 59, 91, 98, 119, 123, 136, 145, 149, 177, 178, 196, 225, 238, 240, 260, 282, 293], "ζ = 3/8*": [74, 83, 101, 119, 123, 125, 129, 142, 149, 171, 175, 178, 225, 238, 239, 265, 278, 281], "ζ = 1/2": [82, 94, 105, 113, 119, 127, 141, 144, 152, 160, 165, 178, 225, 238, 242, 266, 270, 280]}, "(ζ, ζ, 0)": {"ζ = 0": [0, 0, 0, 81, 81, 121, 146, 157, 157, 178, 178, 225, 225, 240, 240, 247, 281, 309], "ζ = 1/6*": [62, 67, 101, 102, 119, 121, 138, 140, 150, 176, 178, 189, 224, 238, 239, 262, 281, 289], "ζ = 1/4": [90, 91, 106, 112, 124, 126, 131, 135, 154, 163, 171, 176, 224, 238, 242, 268, 270, 278], "ζ = 1/3*": [98, 110, 114, 114, 120, 120, 121, 140, 140, 166, 170, 170, 224, 237, 253, 253, 273, 273], "ζ = 1/2": [82, 94, 105, 113, 119, 127, 141, 144, 152, 160, 165, 178, 225, 238, 242, 266, 270, 280]}, "(0, 0, ζ)": {"ζ = 0": [0, 0, 0, 81, 81, 121, 146, 157, 157, 178, 178, 225, 225, 240, 240, 247, 281, 309], "ζ = 1/8*": [33, 33, 60, 86, 86, 124, 147, 157, 157, 180, 180, 224, 224, 239, 239, 242, 283, 312], "ζ = 1/4": [62, 62, 97, 98, 98, 147, 147, 153, 153, 186, 186, 226, 226, 229, 237, 237, 280, 321], "ζ = 3/8*": [84, 84, 107, 107, 110, 144, 144, 146, 187, 195, 195, 217, 233, 233, 234, 234, 262, 331], "ζ = 1/2": [92, 92, 109, 109, 114, 138, 138, 145, 199, 199, 212, 221, 231, 231, 236, 238, 238, 335]}}, "density_of_states": {"bin_width_cm-1": 20, "percent_of_modes": [0, 0, 1, 2, 6, 14, 10, 15, 9, 6, 4, 17, 5, 3, 6, 3, 1]}, "mean_frequency_cm-1": 178, "mean_frequency_by_element_cm-1": {"Y": 139, "Fe": 185}, "debye_temperature_of_the_mean_frequency_K": 341, "widest_gap_cm-1": 0, "zero_point_energy_meV_per_atom": 33.0, "vibrational_free_energy_meV_per_atom": {"50 K": 33, "100 K": 30, "200 K": 13, "298 K": -15, "600 K": -142, "1000 K": -370}, "vibrational_entropy_J_per_K_mol_atoms": {"50 K": 2.3, "100 K": 9.5, "200 K": 22.4, "298 K": 31.4, "600 K": 48.2, "1000 K": 60.8}, "isochoric_heat_capacity_J_per_K_mol_atoms": {"50 K": 5.9, "100 K": 15.0, "200 K": 21.6, "298 K": 23.3, "600 K": 24.5, "1000 K": 24.8}, "isochoric_specific_heat_at_298_K_J_per_g_K": 0.38, "mean_on_site_force_constant_N_per_m": {"Y": 109, "Fe": 127}, "rms_displacement_along_one_axis_at_298_K_Å": {"Y": 0.078, "Fe": 0.08}, "rms_displacement_along_one_axis_at_0_K_Å": {"Y": 0.039, "Fe": 0.044}, "rms_displacement_by_axis_at_298_K_Å": {"Y": {"c": 0.091, "perpendicular to c": 0.071}, "Fe": {"c": 0.068, "perpendicular to c": 0.086}}}, "structure": {"cell": {"a": 5.132, "c": 3.929}, "sites": [["Y", "1a", 0, 0, 0], ["Fe", "2c", "1/3", "2/3", 0], ["Fe", "3g", 0.5, 0, 0.5]], "relaxed_in": "r²SCAN", "starting_structure": "a calculated one from the Materials Project"}, "ground_state": {"method": "r²SCAN", "program": "dft", "energy_above_hull_meV_per_atom": 21, "magnetic_order": "ferromagnetic"}, "notes_on_the_results": {"notes": ["The zone's boundary is listed only where a wave doubles the cell. The softest mode there has 74% of its kinetic energy on Fe and 26% on Y, and moves the atoms mostly perpendicular to c. Fe moves furthest.", "The spectrum has no gap wider than 6 cm⁻¹.", "The forces are those of its calculated ferromagnetic order at 0 K."]}, "run_times": {"this_property": ["r²SCAN single point (6 atoms, 2,304 k-points, spin-polarised): 39 s on 4 vCPUs (AMD EPYC).", "r²SCAN single point, 43 runs (spin-polarised): from 58 s (6 atoms, 2,304 k-points) to 7.7 min (24 atoms, 576 k-points) on 16 vCPUs, summing to 3.5 h.", "phonopy, phonon spectrum and thermal properties from given force constants (6 atoms): 2 s on 4 vCPUs (AMD EPYC).", "phonopy, phonon density of states from given force constants (6 atoms): 2 s on 4 vCPUs (AMD EPYC).", "phonopy, phonon dispersion from given force constants (6 atoms): 1 s on 4 vCPUs (AMD EPYC).", "Together these used 55 vCPU-hours."]}}